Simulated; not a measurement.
{"material": "amorphous In₅₉Si₂₇Ga₁₄ oxide", "family": "amorphous oxide semiconductors", "design": {"base": "In", "second": "Ga", "second_percent": 14, "third": "Si", "third_percent": 27, "fourth": null, "fourth_percent": 0}, "nominal_atomic_percent": {"Ga": 5.31, "In": 22.39, "O": 62.05, "Si": 10.25}, "method": "One cell of this glass, which learned potentials quenched from the melt and DFT then relaxed. One cell's values scatter about the glass's. Springs kept the hot anions from pairing. So fast a quench leaves more disorder than a real glass has, and the composition may really crystallise or unmix. VASP then calculated the cells in r²SCAN+rVV10 at one k-point, without spin. A cell counts as relaxed if no force is over 0.15 eV/Å. A learned potential proposes how the ions follow a strain or a field, and directions in which it slides are pinned. That can leave one cell's modulus a fifth too high. The moduli are Voigt's averages, an upper bound. Neighbours are counted within 1.32 times the cation's usual distance to its three nearest anions, and their means are over the cations. The mean bond length averages each kind of bond's median. The formation energy is from the elements' crystals and molecules, whose runs had their own cutoff and k-meshes, with no correction. The electrons' responses are plain r²SCAN's. ε∞ is from our DFT code, by perturbation theory on a 3×3×3 mesh, with the cells as VASP had relaxed them. The ions' part of κ is VASP's, with Born charges from a finite field at one k-point. The spectrum is VASP's, of independent electrons on a 3×3×3 mesh, with the empty bands raised by HSE06's shift. Tauc's line is fitted where α is 30,000 to 200,000 per cm, and no gap is given where it ends well below the cells' lowest transitions. The index is at 633 nm, from our DFT code's ε∞, with that spectrum's dispersion.", "check_against_measurements": {"summary": "Against measurements on dense films and bulk glasses of oxides and oxynitrides, this method's mean error, and its root-mean-square error in a change, were: density 1% low and 5% (45 cases); Young's modulus 18% low and 21% (29 cases); index 1% high and 3% (34 cases); dielectric constant κ 3% low and 37% (76 cases); Tauc gap 13% low and 23% (31 cases, and 1 with no value). Over amorphous materials of all sorts, they were 1% high and 2% for 50 bond lengths, and 1% high and 13% for 53 coordination numbers. No formation energy or thermal conductivity was compared. Those cases had ε∞ from VASP's finite field at one k-point, so the index and κ with our DFT code's ε∞ haven't been compared with measurements.", "properties": {"density": {"bar": "met", "least_change_taken_as_resolved": "12%"}, "Young's modulus": {"bar": "missed, with an error in a change of 21% (23% among films), against a bar of 11% and 64% for predicting no change", "least_change_taken_as_resolved": "26%"}, "refractive index": {"bar": "missed, with an error in a change of 4.1% among films, against a bar of 3.5% and 19% for predicting no change", "least_change_taken_as_resolved": "7%"}, "dielectric constant κ": {"bar": "missed, with an error in a change of 37% (45% among films), against a bar of 15% and 90% for predicting no change", "least_change_taken_as_resolved": "57%"}, "mean bond length": {"bar": "missed, with an error in a change of 2.7% among films, against a bar of 2% and 22% for predicting no change", "least_change_taken_as_resolved": "4%"}, "mean coordination number": {"bar": "missed, with an error in a change of 13% (15% among films), against a bar of 10% and 69% for predicting no change", "least_change_taken_as_resolved": "17%"}}}, "atoms_in_the_cell": {"Ga": 6, "In": 22, "O": 62, "Si": 10}, "density_g_per_cm3": 5.515, "youngs_modulus_gpa": 96.638, "mean_coordination": 5.026, "mean_bond_length_angstrom": 2.01, "formation_energy_ev_per_atom": -2.165, "static_dielectric_constant": 14.042, "refractive_index": 1.937, "bulk_modulus_gpa": 100.055, "shear_modulus_gpa": 36.085, "electronic_dielectric_constant": 3.629, "hse06_gap_between_levels_at_gamma_ev": 2.845, "failures": [], "structure_from_the_learned_potential": {"cubic_cell_side_angstrom": 10.838, "positions_angstrom": {"Ga": [[6.382, 7.094, 9.024], [7.476, 4.474, 6.405], [1.563, 8.427, 0.719], [0.401, 4.891, 7.298], [1.561, 1.117, 4.172], [7.54, 9.516, 5.14]], "In": [[2.183, 0.239, 7.385], [7.124, 1.808, 7.461], [4.604, 9.085, 2.13], [4.944, 1.074, 5.039], [4.187, 8.548, 5.455], [5.585, 4.112, 10.665], [2.552, 3.462, 1.498], [4.63, 1.032, 10.33], [9.02, 1.324, 4.85], [6.558, 6.482, 4.167], [2.513, 6.428, 3.239], [8.775, 4.197, 9.561], [2.145, 7.596, 8.06], [0.009, 9.165, 5.173], [7.412, 6.748, 1.176], [7.369, 9.945, 10.032], [8.603, 3.584, 1.913], [9.672, 7.669, 9.306], [9.84, 10.615, 2.148], [0.132, 2.109, 9.97], [6.703, 0.729, 1.95], [0.992, 5.487, 10.367]], "O": [[2.749, 1.571, 0.134], [2.471, 2.196, 7.884], [10.334, 6.688, 7.29], [7.683, 7.845, 10.273], [3.078, 5.29, 10.813], [5.877, 5.314, 5.914], [1.703, 9.092, 6.661], [8.844, 1.262, 8.476], [8.947, 8.427, 5.944], [10.706, 8.733, 1.582], [7.495, 4.773, 0.416], [6.216, 7.737, 2.507], [0.537, 10.538, 3.699], [9.968, 4.392, 3.183], [4.704, 10.168, 6.556], [3.725, 6.883, 6.573], [8.844, 10.09, 3.978], [8.202, 10.474, 0.95], [9.012, 6.888, 2.469], [5.507, 10.197, 0.531], [0.914, 3.61, 0.347], [5.922, 8.78, 8.499], [5.418, 10.674, 3.378], [0.942, 6.543, 1.618], [2.82, 0.739, 5.384], [1.794, 4.371, 3.321], [5.062, 2.825, 3.991], [2.538, 9.951, 1.232], [0.423, 7.458, 3.933], [4.422, 5.563, 3.704], [5.478, 6.402, 10.826], [10.5, 3.68, 8.453], [1.669, 5.63, 8.365], [9.183, 2.703, 0.086], [0.21, 2.362, 4.433], [4.553, 2.98, 9.276], [9.152, 9.585, 8.675], [5.316, 5.757, 8.418], [7.925, 6.815, 7.928], [6.269, 8.218, 5.276], [9.8, 5.888, 10.279], [5.053, 2.074, 6.914], [3.59, 7.675, 9.504], [3.692, 4.303, 7.008], [7.29, 3.866, 8.166], [3.686, 10.488, 8.861], [7.123, 0.376, 5.758], [8.376, 5.858, 5.519], [4.535, 3.931, 1.686], [8.031, 2.865, 5.81], [6.135, 2.102, 0.484], [3.312, 7.531, 1.22], [0.905, 7.956, 9.877], [3.287, 8.337, 3.697], [0.465, 0.404, 8.711], [0.502, 4.737, 5.532], [0.406, 0.693, 0.85], [6.76, 4.683, 3.034], [8.416, 1.69, 2.84], [2.357, 1.516, 2.554], [10.13, 0.083, 6.389], [6.156, 0.368, 8.749]], "Si": [[3.865, 6.702, 10.728], [9.843, 0.097, 8.011], [4.649, 5.587, 6.967], [5.174, 4.181, 3.185], [0.359, 4.0, 4.117], [1.98, 0.628, 1.215], [8.866, 6.956, 6.611], [10.542, 7.317, 2.457], [3.901, 2.894, 7.768], [5.078, 10.084, 8.125]]}}, "structure_relaxed_by_dft": {"cubic_cell_side_angstrom": 10.828, "positions_angstrom": {"Ga": [[6.373, 7.084, 9.018], [7.458, 4.483, 6.425], [1.567, 8.416, 0.724], [0.414, 4.881, 7.288], [1.561, 1.122, 4.172], [7.514, 9.513, 5.137]], "In": [[2.171, 0.241, 7.377], [7.111, 1.812, 7.465], [4.603, 9.076, 2.128], [4.949, 1.067, 5.037], [4.158, 8.556, 5.448], [5.59, 4.106, 10.634], [2.567, 3.456, 1.487], [4.621, 1.032, 10.316], [9.012, 1.337, 4.849], [6.562, 6.477, 4.166], [2.52, 6.411, 3.235], [8.771, 4.196, 9.555], [2.137, 7.592, 8.054], [0.003, 9.151, 5.174], [7.409, 6.749, 1.169], [7.367, 9.944, 10.021], [8.593, 3.585, 1.912], [9.67, 7.664, 9.308], [9.824, 10.602, 2.151], [0.138, 2.104, 9.969], [6.692, 0.737, 1.954], [0.997, 5.481, 10.367]], "O": [[2.738, 1.564, 0.124], [2.444, 2.199, 7.875], [10.335, 6.689, 7.285], [7.69, 7.851, 10.263], [3.085, 5.289, 10.797], [5.864, 5.313, 5.909], [1.71, 9.082, 6.642], [8.829, 1.252, 8.479], [8.928, 8.426, 5.951], [10.69, 8.717, 1.579], [7.49, 4.775, 0.41], [6.207, 7.721, 2.506], [0.536, 10.526, 3.7], [9.971, 4.395, 3.17], [4.713, 10.164, 6.545], [3.701, 6.883, 6.56], [8.823, 10.087, 3.971], [8.194, 10.479, 0.946], [8.995, 6.876, 2.478], [5.498, 10.185, 0.529], [0.921, 3.603, 0.346], [5.934, 8.774, 8.482], [5.424, 10.647, 3.387], [0.946, 6.528, 1.62], [2.827, 0.732, 5.382], [1.808, 4.356, 3.311], [5.07, 2.803, 3.967], [2.542, 9.939, 1.243], [0.422, 7.45, 3.936], [4.424, 5.55, 3.697], [5.486, 6.411, 10.8], [10.483, 3.663, 8.429], [1.677, 5.623, 8.369], [9.186, 2.701, 0.091], [0.211, 2.368, 4.448], [4.525, 2.98, 9.266], [9.147, 9.57, 8.663], [5.291, 5.746, 8.407], [7.918, 6.77, 7.925], [6.245, 8.206, 5.28], [9.795, 5.883, 10.276], [5.039, 2.081, 6.906], [3.592, 7.688, 9.49], [3.666, 4.3, 6.981], [7.259, 3.857, 8.19], [3.671, 10.47, 8.845], [7.115, 0.392, 5.761], [8.369, 5.853, 5.51], [4.547, 3.934, 1.668], [8.049, 2.879, 5.834], [6.128, 2.105, 0.482], [3.319, 7.519, 1.221], [0.907, 7.956, 9.868], [3.282, 8.322, 3.683], [0.466, 0.397, 8.714], [0.529, 4.768, 5.514], [0.403, 0.689, 0.859], [6.769, 4.671, 3.03], [8.403, 1.7, 2.843], [2.368, 1.517, 2.553], [10.135, 0.086, 6.387], [6.138, 0.373, 8.749]], "Si": [[3.87, 6.705, 10.711], [9.836, 0.095, 8.008], [4.623, 5.585, 6.952], [5.182, 4.171, 3.172], [0.368, 4.003, 4.11], [1.98, 0.625, 1.218], [8.861, 6.947, 6.608], [10.531, 7.301, 2.46], [3.879, 2.897, 7.754], [5.071, 10.07, 8.116]]}}, "run_times": ["r²SCAN response to a field in our DFT code, 4 runs (100 to 103 atoms): 27 to 29 s each on one H100."]}